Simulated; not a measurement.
{"formula": "NaRhZrO4", "space_group": "Imma", "property": "point defect", "of": {"defect": "Na on Rh's site"}, "method": {"name": "HSE06 supercell at one k-point, with the atoms held where r²SCAN left them after a search in PBEsol, and corrected for its size", "program": "VASP 6.6.1, with our DFT code for the band gap and the permittivities, and pydefect 0.10.1 for the correction", "known_error": "This sort of defect wasn't checked systematically, but donors' levels deeper than 0.1 eV were 0.3 eV from measured ones on average, and anion vacancies' 0.5 eV; it binds localised holes less deeply than our study in r²SCAN, by up to 2 eV in the widest gaps."}, "notes": ["Charges from 0 to −2 were calculated, in a supercell of 84 atoms whose images lie 10.7 Å apart. There, at one mean-value k-point, away from Γ, VASP relaxed nine defect structures with PBEsol, and then, with r²SCAN, the best at each charge that the defect held. A relaxation stops, often at its first step in the second functional, once it is predicted to gain under 4 meV more in the first or 8 meV in the second, and that gain is counted. One that runs out of steps may have up to 50 meV left. The size correction (after Kumagai and Oba) uses a static permittivity of 17 to 20 by axis.", "Only the nearest neighbours are listed, so longer bonds may be left out.", "In such a compound of Rh, HSE06's gap may be too wide as well as too narrow, and the levels' depths err with it.", "The remaining notes are on the crystal's structure and ground state.", "In our tests on compounds of Rh, Ir, Pd, Pt or Au with oxygen or a halogen, the gap in r²SCAN was typically 30 to 50% narrower than HSE06's, which may itself be too wide."], "values": {"host_band_gap_eV": 3.08, "stable_charges": [0, -1, -2], "further_charges_may_be_stable": true, "transition_levels": [{"charges": "0/-1", "above_valence_band_eV": null, "below_conduction_band_eV": null}, {"charges": "-1/-2", "above_valence_band_eV": 0.84, "below_conduction_band_eV": 2.24}]}, "structure": {"cell": {"a": 6.469, "b": 6.528, "c": 8.451}, "sites": [["Na", "4e", 0, 0.25, 0.6178], ["Rh", "4c", 0.25, 0.25, 0.25], ["Zr", "4a", 0, 0, 0], ["O", "8h", 0, 0.0485, 0.2469], ["O", "8i", 0.2067, 0.25, 0.0043]], "relaxed_in": "r²SCAN", "starting_structure": "a calculated one from the Alexandria database"}, "ground_state": {"method": "r²SCAN", "program": "our DFT code", "energy_above_hull_meV_per_atom": 107, "magnetic_order": "none"}, "notes_on_the_results": {"notes": ["VASP then ran HSE06 on two of the defect's structures and on the perfect cell, with the atoms held. Those are the states that were stable in r²SCAN or might become so, and the hybrid hasn't tested any other charge. The valence-band top is the perfect cell's highest level, moved by r²SCAN's step from its k-point to the true top, and the gap of 3.1 eV is HSE06's by our DFT code.", "As the Fermi level rises through the gap, the defect's charge goes from 0 to −1, then −2. (0/−1) isn't settled: at a charge of 0, a further hole may well be held like the one before it, but this method can't show by how much. (−1/−2) lies 0.84 eV above the valence-band top and 2.24 eV below the conduction-band bottom. It isn't known whether the defect can turn positive.", "Counting from the valence-band top, the study from r²SCAN's energies, in the same gap, has (0/−1) not settled; (−1/−2) at 0.88 eV. That study's energy at a charge of −1 isn't plain r²SCAN's, whose self-interaction tends to spread a carrier. The trapped hole's energy is taken from its orbital, as calculated in the same structure without that carrier.", "At a charge of −2, it has 6 O at 2.34 to 2.38 Å, where Rh had 6 O at 2.09 Å. At a charge of −1, with one unpaired electron and 67% of the atoms' spin on one Rh, it has 6 O at 2.32 to 2.43 Å, where Rh had 6 O at 2.09 Å.", "With self-interaction taken out, the study in r²SCAN traps a hole 0.88 eV from the valence-band top, at a charge of −1. Methods can differ by half an eV or more on such a carrier, even on one structure."]}, "run_times": {"this_property": ["Our DFT code, r²SCAN single point (14 atoms, 4×4×4 k-mesh): 6 s on 4 vCPUs (Intel Xeon).", "Our DFT code, HSE06 single point with band energies (14 atoms, 4×4×4 k-mesh, bands at 4 k-points): 80 s on 16 vCPUs (Intel Xeon).", "Our DFT code, r²SCAN single point with band energies (14 atoms, 5×5×5 k-mesh, bands at 4 k-points): 10 s on 4 vCPUs (Intel Xeon).", "Our DFT code, r²SCAN DFPT Γ-point phonons, permittivity and Born charges with their ground state (14 atoms, 96 k-points, further k-points of its own for the field's response): 65 s on 16 vCPUs (Intel Xeon).", "pydefect, finite-size charge corrections, 16 runs: 2 to 5 s each on 4 vCPUs (AMD EPYC), summing to 52 s.", "Its runs, timed or not, include those on the perfect crystal, and the semilocal search for the defect's structures."]}}